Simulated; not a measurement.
{"formula": "RbBiF4", "space_group": "Pmmn", "property": "spin–orbit splittings at the band edges", "method": {"name": "r²SCAN with spin–orbit coupling", "program": "dft", "known_error": "In our tests on 11 semiconductors with no atom heavier than tellurium, r²SCAN's split-off energies were typically 5% under the measured ones (in Carrier and Wei, arXiv:cond-mat/0403409), while its gaps are usually too narrow, and its spin splittings have had only one test against measurement (Sakano et al., arXiv:1205.3005)."}, "notes": ["The bands, and so the gap, were made self-consistent with spin–orbit coupling, with no atom moved.", "The crystal has an inversion, which with time reversal keeps every level twofold, so no band's spins are split.", "Coordinates of k are in the reciprocal axes of the conventional cell.", "The remaining notes are on the crystal's structure and ground state.", "Without spin–orbit coupling, the gap in r²SCAN of a compound of Pb, Bi or Po can be far wider than the real one, as it is in PbTe and Bi₂Te₃.", "With spin–orbit coupling a gap in r²SCAN is usually too narrow, so it needn't be nearer the real one than the gap without."], "caution": "The crystal's structure or ground state is in some doubt; see the notes after the results.", "structure": {"origin_choice": 2, "cell": {"a": 4.121, "b": 6.247, "c": 8.47}, "sites": [["Rb", "2a", 0.25, 0.25, 0.1236], ["Bi", "2a", 0.25, 0.25, 0.6235], ["F", "4e", 0.25, 0.0376, 0.8234], ["F", "4e", 0.25, 0.5423, 0.3967]], "relaxed_in": "r²SCAN", "starting_structure": "a calculated one from the Alexandria database"}, "values": {"r²SCAN_gap_without_the_coupling_eV": 5.61, "r²SCAN_gap_with_the_coupling_eV": 4.83, "valence_top_at": "zone-boundary point k = (0.5, 0.5, 0)", "conduction_bottom_at": "near k = (0.38, 0, 0.5)", "valence_spin_splitting_meV": 0, "valence_spin_splitting_coefficient_α_eV_Å": 0, "conduction_spin_splitting_meV": 0, "conduction_spin_splitting_coefficient_α_eV_Å": 0}, "ground_state": {"method": "r²SCAN", "program": "dft", "energy_above_hull_meV_per_atom": 19, "magnetic_order": "none"}, "notes_on_the_results": {"notes": ["Without the coupling, neither edge is a threefold level that lies clear of the other bands, so no split-off energy is given.", "The remaining notes are on the crystal's structure and ground state.", "The crystal lies 19 meV per atom above another structure of this formula, one built by analogy with a form of RbCeF₄, in space group Pnma."]}, "run_times": {"this_property": ["r²SCAN+SOC single point with band energies (12 atoms, 54 k-points, with a search for the band edges over many further k-points): 8 s on 16 vCPUs (AMD EPYC)."]}}